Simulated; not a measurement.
{"formula": "Y6MoO12", "space_group": "R-3", "property": "core-level binding energy in X-ray photoemission", "of": {"line": "O 1s"}, "method": {"name": "HSE06 without the valence electrons' spin–orbit coupling, with a core electron taken out of one atom in a supercell of 38 atoms, and the valence electrons relaxed (ΔSCF)", "program": "dft", "known_error": "In our tests without moments, this calculation in HSE06 missed 25 measured lines of B to Ti by 0.45 eV on average, mostly on the low side."}, "notes": ["The hole leaves the supercell charged. The DFT code adds 0.58 eV for its periodic images, with the electrons' permittivity of 4.3 to 4.5 that it gives in r²SCAN.", "Counted from the valence band's top, an energy tells as much of that top as of the atom's charge, and a spectrum that is counted from the Fermi level would lie higher.", "The sites of O are numbered as the structure lists them, and a value without a site is the mean over its atoms.", "The energies are the calculation's own, with no measured line to set their scale. In the supercell, the DFT code's search for a lower state of the electrons was off. Satellites, vibrations and surfaces are left out.", "The remaining notes are on the crystal's structure and ground state.", "The gap in r²SCAN is typically 20 to 30% too narrow, by our tests."], "values": {"binding_energy_from_the_valence_band_top_eV": 526.16, "binding_energy_from_the_valence_band_top_by_site_eV": {"O1": 525.88, "O2": 526.43}, "counted_from": "the valence band's top"}, "structure": {"cell": {"a": 9.75, "c": 9.326}, "sites": [["Y", "18f", 0.0424, 0.2551, 0.6439], ["Mo", "3a", 0, 0, 0], ["O", "18f", 0.032, 0.2235, 0.4003], ["O", "18f", 0.038, 0.1828, 0.8879]], "relaxed_in": "r²SCAN", "starting_structure": "a calculated one from the Materials Cloud three-dimensional crystals database, as copied in the data set Massive Atomic Diversity"}, "ground_state": {"method": "r²SCAN", "program": "dft", "energy_above_hull_meV_per_atom": 0, "magnetic_order": "none"}, "notes_on_the_results": {"notes": ["The same calculation in plain r²SCAN gives a mean of 527.58 eV. Part of that difference is the core's own, and alike in all of the element's crystals.", "The energies include +0.05 eV, by which a finer search of the k-points moves their zero in the ground state's own functional."]}, "run_times": {"this_property": ["HSE06 single point (19 atoms, 18 k-points): 15 s on 16 vCPUs (AMD EPYC).", "r²SCAN DFPT permittivity and Born charges with their ground state (19 atoms, 100 k-points, 100-point k-mesh for the density and further k-points of its own for the field's response): 22 s on 16 vCPUs (Intel Xeon).", "pydefect, image-charge correction: 3 s on 4 vCPUs (AMD EPYC).", "HSE06 ΔSCF core-level binding energy from a ground state and a spin-polarised core-hole run, 2 runs (38 atoms, 9 k-points): 5.2 to 8.7 min each on 16 vCPUs (AMD EPYC).", "r²SCAN single point (19 atoms, 18 k-points): 5 s on 4 vCPUs (AMD EPYC).", "r²SCAN ΔSCF core-level binding energy from a ground state and a spin-polarised core-hole run, 2 runs (38 atoms, 9 k-points): 27 to 29 s each on 16 vCPUs (AMD EPYC).", "Together these used 4.1 vCPU-hours."]}}